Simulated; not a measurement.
{"formula": "Lu6NpO12", "space_group": "R-3", "property": "refractive index and optical absorption", "method": {"name": "r²SCAN by independent particles, moved to HSE06's gap, without excitons, local fields, phonons or spin–orbit coupling", "program": "dft", "known_error": "We have no test on magnets, and in our tests on 54 other crystals with direct gaps over 1.2 eV, it missed the refractive index measured below the gap by 3% on average."}, "notes": ["In a magnet one shift for all transitions is crude, and those within an ion's own shell, which colour many such crystals, are missing. With Np, spin–orbit coupling could lower the edge by anything from almost nothing to about 1.2 eV, and no value from this spectrum is corrected for that. If p, d or f levels of Np form a band edge, spin–orbit coupling mixes them, which can brighten a weak or forbidden transition, though not one that parity forbids, and can shrink the spread between polarisations. r²SCAN misplaces the f levels of Np, so the transitions from or to them are unreliable.", "Spin–orbit coupling, which is left out, splits a partly filled f shell, and may change the gap and this spectrum markedly.", "r²SCAN puts lutetium's filled 4f level too high, so it may form the valence top here or mix into it, where a real crystal's doesn't.", "The onsets share the error of HSE06's gap. We have no test on such magnets, and in our tests on four magnetic dioxides of actinides HSE06 missed the measured gap by 0.3 eV on average.", "Coordinates of k are in the reciprocal axes of the conventional cell.", "The remaining notes are on the crystal's structure and ground state.", "A partly filled 5f shell has several states in r²SCAN, and a calculation can end in one that is up to 0.1 eV per atom above the lowest, with another gap and another ranking of the magnetic orders.", "The ground state's moments on neptunium are the spins alone, without the orbital moments that spin–orbit coupling brings. The real moments on neptunium, and their order, may be quite different, or they may vanish.", "r²SCAN puts the filled 5f levels of neptunium too high and the empty ones too low, so the real gap may be much wider than r²SCAN's, as it was by 1.5 to 2 eV in our tests of three dioxides.", "With spin–orbit coupling a gap in r²SCAN is usually too narrow, so it needn't be nearer the real one than the gap without.", "r²SCAN can choose the wrong magnetic order, or give one to a crystal that really has none."], "caution": "The crystal's structure or ground state is in some doubt; see the notes after the results.", "values": {"refractive_index_at_long_wavelengths": 2.04, "electronic_permittivity": 4.17, "refractive_index_at_589_nm": 2.09, "refractive_index_at_589_nm_by_polarisation": {"across c": 2.1, "along c": 2.05}, "birefringence_at_long_wavelengths": 0.045, "birefringence_at_589_nm": 0.048, "abbe_number": 31, "onset_of_direct_absorption_at_1_per_μm_eV": 3.95, "onset_above_band_gap_eV": 0.21, "onset_of_direct_absorption_at_10_per_μm_eV": 4.41, "direct_absorption_at_589_nm_per_μm": 0, "efficiency_of_an_ideal_solar_cell_0.5_μm_thick_by_direct_absorption_percent": 0.1}, "structure": {"cell": {"a": 9.752, "c": 9.177}, "sites": [["Lu", "18f", 0.0358, 0.2503, 0.6401], ["Np", "3a", 0, 0, 0], ["O", "18f", 0.0286, 0.2186, 0.3963], ["O", "18f", 0.0328, 0.1958, 0.8841]], "relaxed_in": "r²SCAN", "starting_structure": "a guess, made by putting other elements into another crystal's structure, and relaxing or resizing it with learned potentials"}, "ground_state": {"method": "r²SCAN", "program": "dft", "energy_above_hull_meV_per_atom": 0, "magnetic_order": "ferromagnetic", "kind_of_order_is_decided_in_this_method": false}, "notes_on_the_results": {"notes": ["Every transition is moved up by 1.52 eV, which makes the least direct gap 3.76 eV, as in HSE06. That is also its band gap, to within 0.02 eV.", "The transition across r²SCAN's least direct gap, at a point near k = (0.47, −0.07, 0.13), is forbidden or nearly so: its Kane energy 2|p|²/m is under 0.01 eV. No transition at that point up to 3.0 eV higher has a mean Kane energy of 1 eV.", "Some polarisation reaches 1 per μm at 3.93 eV, and at 4.12 eV all of them do, a spread of 0.19 eV. By axis, it is first reached at 3.93 eV across c and 4.12 eV along c.", "Up to 11 eV, the mean ε₂, smoothed by 0.1 eV, has peaks of 2.2 at 6.1 eV and 4.6 at 8.7 eV.", "The remaining notes are on the crystal's structure and ground state.", "The magnetic order is undecided, since the lowest states are too close to rank with confidence."]}, "run_times": {"this_property": ["HSE06 single point with band energies, 2 runs (19 atoms, 54 k-points, bands at 3 k-points, spin-polarised): 2.8 to 2.9 min each on 16 vCPUs (AMD EPYC).", "PBEsol+U single point, 2 runs (19 atoms, 3×3×3 k-mesh, spin-polarised): 17 to 25 s each on 4 vCPUs (Intel Xeon).", "PBEsol+U search for the lowest filling of the orbitals (19 atoms, 3×3×3 k-mesh, spin-polarised, light settings): 8.3 min on 4 vCPUs (Intel Xeon).", "r²SCAN single point with independent-particle optics, 2 runs (19 atoms, 160 k-points, spin-polarised): 78 s (1 k-point for the optics, 69 empty bands) and 12 min (98 empty bands, k·p interpolation between the k-points) on 16 vCPUs (Intel Xeon).", "Together these used 5.5 vCPU-hours."]}}